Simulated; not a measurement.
{"formula": "TaNi4Al5", "space_group": "P4/mmm", "property": "electric field gradients and quadrupole couplings", "method": {"name": "r²SCAN", "program": "our DFT code", "known_error": "In our tests on 74 crystals, 83 quadrupole couplings of various elements lay typically 10% from the measured ones, and within 25% four times in five, though small ones can be far off."}, "notes": ["The gradients are for atoms at rest. Vzz is the tensor's principal value of largest size. A coupling is the size of eQVzz/h, for the isotope's tabulated quadrupole moment Q (Stone, IAEA, INDC(NDS)-0833, 2021). A site's number counts its element's sites in the structure's order.", "Spin–orbit coupling is left out, which can move the gradients at and beside Ta. In our tests it moved some heavy elements' by next to nothing, and Bi's in Bi₂Se₃ by over half."], "caution": "Some of these results are doubtful; see the notes after them.", "structure": {"cell": {"a": 2.859, "c": 15.495}, "sites": [["Ta", "1a", 0, 0, 0], ["Ni", "2g", 0, 0, 0.2218], ["Ni", "2g", 0, 0, 0.4077], ["Al", "1d", 0.5, 0.5, 0.5], ["Al", "2h", 0.5, 0.5, 0.1305], ["Al", "2h", 0.5, 0.5, 0.3146]], "relaxed_in": "r²SCAN", "starting_structure": "a calculated one from the Alexandria database"}, "values": {"sites": {"Ta": {"Vzz_1e21_V_per_m2": 17.4, "asymmetry": 0.0, "isotope": "181Ta", "quadrupole_coupling_size_MHz": 1332, "highest_NQR_line_MHz": 285}, "Ni1": {"Vzz_1e21_V_per_m2": 1.03, "asymmetry": 0.0, "isotope": "61Ni", "quadrupole_coupling_size_MHz": 4.03, "highest_NQR_line_MHz": 2.01}, "Ni2": {"Vzz_1e21_V_per_m2": -0.06, "asymmetry": 0.0, "isotope": "61Ni", "quadrupole_coupling_size_MHz": 0.22, "highest_NQR_line_MHz": 0.11}, "Al1": {"Vzz_1e21_V_per_m2": 0.01}, "Al2": {"Vzz_1e21_V_per_m2": -1.05, "asymmetry": 0.0, "Vzz_axis": "along c", "isotope": "27Al", "quadrupole_coupling_size_MHz": 3.7, "highest_NQR_line_MHz": 1.11}, "Al3": {"Vzz_1e21_V_per_m2": 0.0}}}, "ground_state": {"method": "r²SCAN", "program": "our DFT code", "energy_above_hull_meV_per_atom": 28, "magnetic_order": "none"}, "notes_on_the_results": {"notes": ["At Al1, a coarser mesh of k-points changes the gradient by 52%.", "By Löwdin's projections, Al1's p orbital along the axis of Vzz holds 0.82 electrons, and the two across it 0.82 each on average; Al2's p orbital along the axis of Vzz holds 0.85 electrons, and the two across it 0.78 each on average. These counts move charge from anions to cations, so they compare only between sites with like neighbours, and to about 0.03 electron. In our tests an imbalance of under 0.2 electron followed the gradient poorly.", "At Al3, Vzz is under 0.005 in size, and is counted as zero.", "The gradient at Ni1 and Ni2 is less sure than the known error says. In our repeats of gradients over 0.3 × 10²¹ V/m² that passed our other checks, our DFT code's and VASP's sizes differed by over a quarter at 17 of 48 sites of Ni and 12 of 44 of Ir, against 4% of all others.", "At Ta, Ni1 and Ni2, a coarser mesh of k-points may change the gradient by up to a quarter, or by 0.04 × 10²¹ V/m² where it is small.", "At Al1 the asymmetry comes out as 0.00, with Vzz along c, and 27Al's coupling and highest NQR line as 0.047 and 0.014 MHz. Only Vzz is given as a value, and it shows only that the gradient is near zero, since in a metal so small a one may be mostly the k-mesh's noise."]}, "run_times": {"this_property": ["Our DFT code, r²SCAN single point with electric field gradients (10 atoms, 3,136 k-points): 19 s on 16 vCPUs (AMD EPYC).", "Our DFT code, r²SCAN single point with electric field gradients (10 atoms, 1,452 k-points): 29 s on 4 vCPUs (AMD EPYC).", "Our DFT code, r²SCAN single point (10 atoms, 676 k-points): 22 s on 4 vCPUs (AMD EPYC).", "Together these used 8.5 vCPU-minutes."]}}